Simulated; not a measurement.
{"formula": "BaGa3Al4", "space_group": "P4/mmm", "property": "plasma frequency and Fermi velocity", "method": {"name": "r²SCAN", "program": "The DFT code and BoltzTraP2 26.3.1", "known_error": "In our tests on 28 metals, its plasma frequencies missed the measured ones by 13% in the median and were mostly too high, most of all in the magnets Fe and FeSn, at 1.7 and 2.6 times the measured."}, "notes": ["BoltzTraP2 interpolated the bands from 784 irreducible k-points. The sums over the Fermi surface are at 300 K, without spin–orbit coupling. The plasma frequency is Drude's, unscreened. All electrons are taken to have one mean free path λ, which isn't calculated. Correlations that make electrons heavier are left out."], "structure": {"cell": {"a": 4.577, "c": 8.021}, "sites": [["Ba", "1a", 0, 0, 0], ["Ga", "1b", 0, 0, 0.5], ["Ga", "2h", 0.5, 0.5, 0.1624], ["Al", "4i", 0, 0.5, 0.3301]], "relaxed_in": "r²SCAN", "starting_structure": "a calculated one from the Alexandria database"}, "values": {"plasma_frequency_eV": 4.45, "rms_fermi_velocity_1e5_m_per_s": 9.75, "resistivity_times_mean_free_path_1e-16_ohm_m2": 26.5, "lowest_plasma_frequency_eV": 2.26, "highest_plasma_frequency_eV": 5.21, "resistivity_times_mean_free_path_along_best_axis_1e-16_ohm_m2": 20.5, "resistivity_times_mean_free_path_along_worst_axis_1e-16_ohm_m2": 63.9}, "ground_state": {"method": "r²SCAN", "program": "dft", "energy_above_hull_meV_per_atom": 32, "magnetic_order": "none"}, "notes_on_the_results": {"notes": ["The plasma frequency is 5.21 eV in the ab plane and 2.26 along c, with a root mean square of 4.45. On their own k-mesh, these sums have 0.17 states per eV and atom at the Fermi level.", "The resistivity times λ is 20.5 × 10⁻¹⁶ Ω m² in the ab plane and 63.9 along c, with a harmonic mean of 26.5."]}, "run_times": {"this_property": ["r²SCAN single point with band energies, 2 runs (8 atoms, 294 k-points): 11 s (bands at 126 k-points) and 12 s (bands at 50 k-points) on 4 vCPUs (AMD EPYC).", "r²SCAN single point with band energies, 5 runs (8 atoms, 294 k-points): from 7 s (bands at 292 k-points) to 13 s (bands at 784 k-points) on 16 vCPUs (AMD EPYC), summing to 45 s.", "BoltzTraP2, band interpolation and Boltzmann transport, 4 runs (8 atoms, 5 bands): from 7 s (50 irreducible k-points) to 18 s (784 irreducible k-points) on 4 vCPUs (AMD EPYC), summing to 49 s.", "Together these used 17 vCPU-minutes."]}}